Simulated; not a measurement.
{"film": "amorphous In–Ga oxide (In:Ga = 1:2)", "defect": "one added H", "method": "Plane-wave PAW DFT in VASP 6.6.1, with the potentials In_d, Ga_d_GW, Zn, O and H, at 450 eV, in a periodic amorphous cell of about 72 metal atoms, made self-consistent at the one k-point (¼, ¼, ¼). Each run begins with a rough one in PBEsol, which in a charged cell gives a BRMIX warning, as it starts from neutral atoms. Every run is a single point at a structure that r²SCAN relaxed in our DFT code, in a cell that a learned potential had quenched. A defect's structure is a minimum from a search about one site. It needn't be the lowest there, nor its charge the stable one. The cell has one defect for about 100 O, and a uniform background cancels any charge. Its O are matched to the perfect film's by the least movement, which also names any vacant site, and a distance from the defect is from the nearest of that site and its H. The O K edge is the absorption of X-rays by one O's 1s electron, in the dipole approximation, as the mean of three polarisations. The cell is made self-consistent, without spin, with a whole 1s electron or half of one taken from that O and from the cell, in the meta-GGA r²SCAN or LAK. With that density held, the empty levels are found at four special k-points. A line's energy is its level, plus the cost in total energy of the whole hole in the same functional, plus one constant for each method, which puts crystalline ZnO's highest peak at 537.6 eV, the median of seven published spectra, which span 1.1 eV. Lines are Gaussians, 1 eV wide at half height, and there are no vibrations or excitations of a second electron. Everything is for 528 to 548 eV. The edge is where the cross-section first reaches 0.25 Mb, the mean energy is weighted by it, and a peak is a maximum that stands out by 3% of the highest. An initial-state shift is the depth of r²SCAN's 1s level with no hole, less the mean in the perfect cell. For that, the levels of the half of the atoms that lie furthest from the defect are aligned with the perfect cell's. The O is the hydroxyl's, or at a vacancy the one within 4 Å whose level the vacancy changes most, up or down. It's compared with the O at the same site of the perfect film. A film's spectrum would be the mean over all its O. The initial-state shifts aren't corrected for the charged defect's periodic images or background. In, Ga and Zn count as bonded to O within 2.65, 2.35 and 2.5 Å, and to H within 2.45, 2.2 and 2.25, and H to O within 1.3.", "film's_making": "The film is modelled by 8 cubic, periodic and stoichiometric cells of 180 atoms, with no surface and no hydrogen of their own. A learned potential cooled each from a melt, at 10 K/ps from 1,900 to 700 K, at no pressure. r²SCAN relaxed the cells to zero pressure, though a cube keeps a shear stress of about 1 GPa, and aged them: it put a vacancy (neutral, and +2) or a proton at each O, or a hydride beside each metal atom, relaxed, undid that and relaxed again, and kept any form that was over 0.04 eV lower with no O–O or metal–metal bond. A wider search can still find lower ones. A sputtered or ALD film isn't made so, and its structure may differ.", "known_errors": "At three sites in r²SCAN with a whole hole, a 3×3×3 mesh in place of the four k-points changed the cross-section by 1% on average, and moved the edge and peaks by at most 0.1 eV, though a faint peak can come or go. No larger cell was tried, and no second code has repeated a spectrum.", "lab_check": "Six measured peaks of crystalline β-Ga₂O₃, In₂O₃ and Mg(OH)₂ were compared with our nearest ones. On the scale that we had fixed beforehand, from the highest peaks of ZnO and MgO, r²SCAN's with a whole hole were 1.0 eV off on average, or 30% of the peaks' spacing, which misses our bar of 15%. That matched different peaks of MgO, so after seeing the spectra we set the scale here on ZnO alone. On it the miss is 0.5 eV (15%) with a whole hole in either functional, which is no fresh test. Half a hole does as well on the oxides, but gives no separate first peak in the hydroxide. The heights weren't checked, and we found no measured spectrum of a film like these or of a defect.", "series": "O K edges: added H atoms in amorphous In–Ga oxide (In:Ga = 1:2)", "cell": {"name": "cell 5, site 80", "atoms_with_no_defect": "In24 Ga48 O108", "side_Å": 13.04, "film's_density_g/cm³": 5.82}, "charge": "+1", "hydrogen_is": "a hydroxyl", "atoms_within_4_Å_of_the_defect_or_described_below,_by_their_numbers_in_this_cell,_xyz_in_Å": "H 180: 0.00 0.00 0.00; O 137: 0.97 0.00 -0.13; O 176: -1.69 -0.26 0.69; Ga 37: -0.54 -1.06 2.07; In 16: 0.98 0.04 -2.38; O 94: 0.12 0.64 2.52; O 122: -1.21 -0.50 -2.33; In 17: 1.92 1.24 1.45; O 91: 0.47 -2.47 1.27; O 77: -0.06 1.94 -2.05; In 9: 2.15 -2.01 0.07; O 160: 1.14 -2.12 -1.92; In 23: -2.77 -1.10 -0.88; Ga 36: -0.34 3.01 -0.68; O 177: 0.86 2.94 0.78; In 12: -2.75 1.38 1.34; O 125: -1.46 -2.94 -0.69; O 80: 3.41 -0.35 0.65; O 98: -1.74 2.98 0.56; Ga 45: -0.59 -2.79 -2.35; Ga 65: -1.41 1.18 -3.24; O 82: 2.96 0.65 -2.29", "O": "atom 137", "is": "a hydroxyl's O", "neighbours_(and_how_many_O_each_metal_has)": "In at 2.22 Å (6 O), In at 2.24 Å (7 O), In at 2.35 Å (6 O); H at 0.984 Å", "from_the_defect_Å": 0.98, "in_the_perfect_film": "In at 2.12 Å (5 O), In at 2.12 Å (6 O), Ga at 2.13 Å (5 O), In at 2.20 Å (6 O)", "moved_from_there_Å": 0.49, "initial-state_shift_in_r²SCAN_eV": 0.43, "of_which_the_change_from_the_perfect_film_eV": 0.71, "absorption_in_the_perfect_film": {"cross-section_in_Mb_at_every_0.5_eV_from_528_eV": {"r²SCAN, whole hole": "0.00 0.00 0.00 0.00 0.00 0.02 0.08 0.20 0.47 0.77 0.89 0.82 0.71 0.64 0.64 0.69 0.71 0.64 0.61 0.69 0.70 0.58 0.53 0.62 0.76 0.86 0.76 0.56 0.47 0.42 0.39 0.40 0.35 0.31 0.31 0.30 0.31 0.34 0.33 0.32 0.34", "r²SCAN, half a hole": "0.00 0.00 0.00 0.00 0.02 0.06 0.13 0.28 0.51 0.74 0.91 0.88 0.70 0.67 0.72 0.77 0.79 0.72 0.76 0.86 0.79 0.67 0.64 0.73 0.89 1.01 0.91 0.79 0.67 0.54 0.50 0.48 0.42 0.38 0.36 0.36 0.38 0.39 0.38 0.37 0.40", "LAK, whole hole": "0.00 0.00 0.00 0.00 0.01 0.03 0.09 0.22 0.48 0.74 0.84 0.79 0.70 0.64 0.65 0.70 0.68 0.59 0.59 0.67 0.66 0.54 0.50 0.58 0.71 0.81 0.74 0.56 0.47 0.43 0.41 0.40 0.34 0.31 0.30 0.29 0.31 0.33 0.33 0.32 0.34"}, "peaks_in_eV_(and_Mb)": {"r²SCAN, whole hole": "533.0 (0.89), 535.8 (0.71), 537.8 (0.72), 540.5 (0.86)", "r²SCAN, half a hole": "533.2 (0.93), 535.8 (0.79), 537.5 (0.86), 540.5 (1.01)", "LAK, whole hole": "533.0 (0.84), 535.7 (0.71), 537.7 (0.69), 540.6 (0.81)"}, "edge_eV": {"r²SCAN, whole hole": 531.61, "r²SCAN, half a hole": 531.43, "LAK, whole hole": 531.57}, "mean_energy_eV": {"r²SCAN, whole hole": 538.55, "r²SCAN, half a hole": 538.74, "LAK, whole hole": 538.54}}, "absorption_with_the_defect": {"cross-section_in_Mb_at_every_0.5_eV_from_528_eV": {"r²SCAN, whole hole": "0.00 0.00 0.00 0.00 0.00 0.00 0.00 0.00 0.01 0.05 0.16 0.36 0.59 0.68 0.63 0.71 1.06 1.14 0.90 0.80 0.85 1.05 1.22 1.19 0.98 0.82 0.75 0.66 0.52 0.42 0.35 0.30 0.27 0.33 0.43 0.44 0.39 0.36 0.37 0.38 0.38", "r²SCAN, half a hole": "0.00 0.00 0.00 0.00 0.00 0.00 0.00 0.01 0.04 0.10 0.21 0.38 0.57 0.69 0.56 0.44 0.49 0.64 0.73 0.74 0.79 0.99 1.27 1.43 1.35 1.25 1.27 1.13 0.87 0.66 0.49 0.36 0.32 0.41 0.51 0.50 0.47 0.46 0.47 0.46 0.45", "LAK, whole hole": "0.00 0.00 0.00 0.00 0.00 0.00 0.00 0.00 0.01 0.04 0.13 0.30 0.53 0.67 0.69 0.78 1.11 1.17 0.91 0.78 0.79 0.96 1.14 1.15 0.97 0.79 0.71 0.66 0.55 0.44 0.38 0.32 0.29 0.33 0.42 0.43 0.38 0.35 0.35 0.36 0.36"}, "peaks_in_eV_(and_Mb)": {"r²SCAN, whole hole": "534.5 (0.68), 536.3 (1.17), 539.2 (1.24), 545.3 (0.45)", "r²SCAN, half a hole": "534.5 (0.69), 539.5 (1.43), 545.2 (0.52)", "LAK, whole hole": "536.3 (1.21), 539.2 (1.17), 545.3 (0.44)"}, "edge_eV": {"r²SCAN, whole hole": 533.25, "r²SCAN, half a hole": 533.12, "LAK, whole hole": 533.37}, "mean_energy_eV": {"r²SCAN, whole hole": 539.46, "r²SCAN, half a hole": 540.1, "LAK, whole hole": 539.47}}, "change_from_the_perfect_film_eV": {"edge": {"r²SCAN, whole hole": 1.64, "r²SCAN, half a hole": 1.68, "LAK, whole hole": 1.8}, "mean energy": {"r²SCAN, whole hole": 0.91, "r²SCAN, half a hole": 1.37, "LAK, whole hole": 0.93}}, "run_times": ["r²SCAN ground state, with core levels and field gradients, in VASP, 2 runs (180 to 181 atoms): 563 to 662 s each on 16 vCPUs (Intel Xeon).", "r²SCAN single point with a core hole, and its absorption at that density, in VASP, 2 runs (180 to 181 atoms): 1,698 to 2,472 s each on 16 vCPUs (Intel Xeon).", "r²SCAN single point with half a core hole, and its absorption at that density, in VASP, 2 runs (180 to 181 atoms): 2,264 to 2,353 s each on 16 vCPUs (AMD EPYC, Intel Xeon).", "LAK single point with a core hole, and its absorption at that density, in VASP, 2 runs (180 to 181 atoms): 2,476 to 3,418 s each on 16 vCPUs (AMD EPYC, Intel Xeon).", "LAK ground state, with core levels and field gradients, in VASP, 2 runs (180 to 181 atoms): 1,024 to 1,139 s each on 16 vCPUs (AMD EPYC)."]}